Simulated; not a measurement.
{"formula": "FeCoAl12", "space_group": "Amm2", "property": "orbital make-up of the electronic states", "method": {"name": "r²SCAN, with Löwdin's projections of the states", "program": "our DFT code", "known_error": "In our tests on 61 crystals, our DFT code and VASP agreed within 0.05 eV on a centre and 1 point on a share nine times in ten, but another choice of orbitals often changes a share by 10 to 60% of itself, and typically moves a centre by 0.1 eV, or by 0.3 for an early metal's d and 0.7 for a metal's p."}, "notes": ["Our DFT code projects the states on free atoms' orbitals, made orthogonal by Löwdin's method, and our own script averages over energy, so counts and shares are approximate.", "A shell's centre is the mean energy of the middle 80% of its filled states, over all its element's atoms, and its marks are the means around their 10% and 90% points. Its count includes its share of the bonds, so a formally empty shell has one too.", "Energies are from the Fermi level, and states are counted down to −12 eV, or −17 for Al 3p. A shell may have gaps between its marks, so its centre is a mean and needn't be a level. Weight in a distant band can pull a mark far out, and the centre too.", "Densities of states are of both spins, and are converged to about 5%, except beside narrow peaks and in dips. Those at the Fermi level are averaged over about 0.1 eV, so beside a steep edge they take in its tail.", "The rest of the states lies in shells that aren't named, such as most elements' outer s, or in no orbital, as between the atoms. Most metals' empty p shells aren't projected on, so their neighbours' counts and shares take in part of that weight.", "The remaining notes are on the crystal's structure and ground state.", "r²SCAN puts the magnetic metals Cr, Fe and Co too low in energy beside many of their compounds, so one that has been made can seem unstable, most of all where that element is among its competing phases."], "structure": {"cell": {"a": 8.677, "b": 7.371, "c": 6.412}, "sites": [["Fe", "2a", 0, 0, 0], ["Co", "2b", 0.5, 0, 0.0762], ["Al", "4c", 0.1515, 0, 0.6866], ["Al", "4c", 0.3481, 0, 0.392], ["Al", "4d", 0, 0.1808, 0.3318], ["Al", "4e", 0.5, 0.1816, 0.745], ["Al", "8f", 0.2499, 0.1779, 0.0378]], "relaxed_in": "r²SCAN", "starting_structure": "a guess, made by putting other elements into another crystal's structure, and relaxing or resizing it with learned potentials"}, "values": {"filled_shells": {"Fe 3d": {"electrons_per_atom": 7.2, "centre_eV": -2.06, "lower_mark_eV": -3.8, "upper_mark_eV": -0.9}, "Co 3d": {"electrons_per_atom": 8.1, "centre_eV": -2.46, "lower_mark_eV": -4.0, "upper_mark_eV": -1.3}, "Al 3p": {"electrons_per_atom": 2.1, "centre_eV": -4.65, "lower_mark_eV": -9.1, "upper_mark_eV": -1.2}}, "states_at_the_fermi_level_per_eV_per_atom": 0.33, "mean_states_per_eV_per_atom_in_ranges_from_the_fermi_level": {"−1.5 to 0 eV": 0.35, "−0.3 to 0 eV": 0.3, "0 to 0.3 eV": 0.4, "0 to 1.5 eV": 0.45}, "shares_at_the_fermi_level_percent": {"Al 3p": 42, "Fe 3d": 18, "Co 3d": 12, "the rest": 28}, "states_at_the_fermi_level_per_eV_per_atom_of_its_element": {"Fe 3d": 0.82, "Co 3d": 0.55, "Al 3p": 0.16}}, "ground_state": {"method": "r²SCAN", "program": "our DFT code", "energy_above_hull_meV_per_atom": 31, "magnetic_order": "none"}, "notes_on_the_results": {"notes": ["Within 1.5 eV of the Fermi level the density of states, per eV and atom and averaged over about 0.1 eV, is highest (0.65) at the lower end of that range. Within 1.5 eV of the Fermi level it is lowest (0.24) at −0.75 eV."]}, "run_times": {"this_property": ["Our DFT code, r²SCAN single point with density of states (14 atoms, 256 k-points, 1,568-point k-mesh for the density of states): 31 s on 16 vCPUs (AMD EPYC)."]}}